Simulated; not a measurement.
{"formula": "Co21Ge2B6", "space_group": "Fm-3m", "property": "magnetic moments under pressure", "method": {"name": "r²SCAN, from cells of slightly less and more volume with the shape and atoms relaxed, at 0 K", "program": "dft", "known_error": "In our tests of r²SCAN on three strongly magnetic metals, the net moment's fall with pressure was within 12% of the measured one in two of them, but three times too small in YFe₂, and in 29 crystals whose d ln m/d ln V was 1 or more, another meta-GGA found no magnetic order in half, and typically differed by a factor of two in the rest."}, "notes": ["The remaining notes are on the crystal's structure and ground state.", "r²SCAN puts the magnetic metals Cr, Fe and Co too low in energy beside many of their compounds, so one that has been made can seem unstable, most of all where that element is among its competing phases.", "r²SCAN can give a metal moments that are too large, or that the real one lacks, and can choose the wrong order."], "values": {"log_moment_slope_with_log_volume": 1.33, "hydrostatic_bulk_modulus_GPa": 237}, "structure": {"cell": {"a": 10.384}, "sites": [["Co", "4a", 0, 0, 0], ["Co", "32f", 0.3802, 0.3802, 0.3802], ["Co", "48h", 0, 0.1698, 0.1698], ["Ge", "8c", 0.25, 0.25, 0.25], ["B", "24e", 0.2787, 0, 0]], "relaxed_in": "r²SCAN", "starting_structure": "a calculated one from the Materials Project"}, "ground_state": {"method": "r²SCAN", "program": "dft", "energy_above_hull_meV_per_atom": 27, "magnetic_order": "ferromagnetic"}, "notes_on_the_results": {"notes": ["With 2% less and more volume (steps of 0.02 in ln V), and the shape and atoms relaxed, in the same magnetic order, the pressure changes by +4.98 and −4.50 GPa, which is a bulk modulus of 237 GPa.", "The integral of the spin density's size, which is 1.04 μB per atom, changes by −2.52% when squeezed and by +2.81% when stretched, so d ln m/d ln V is 1.33. The net moment changes by −0.615 and +0.704 μB per formula unit."]}, "run_times": {"this_property": ["r²SCAN relaxation in a fixed cell, 3 runs (29 atoms, 7×7×7 k-mesh, spin-polarised, 3 steps): 2.6 to 3.2 min each on 16 vCPUs (AMD EPYC), summing to 8.7 min."]}}